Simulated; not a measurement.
{"formula": "V6Mo5As", "space_group": "Immm", "property": "relaxed structure and formation energy", "method": {"name": "r²SCAN", "program": "dft", "known_error": "On alloys and other crystals with few anions or none in our tests, it missed measured formation enthalpies by 0.05 eV per atom and volumes by 1.5% on average. Its competing phases and elements may have used any of our builds. Put on one zero, their energies agreed within 0.13 meV per atom in nine of ten, but about one magnetic run in fifty ended in another state."}, "notes": ["A learned potential took the relaxation's first steps, and DFT finished it. No distortion of lower symmetry was looked for, except any that an order of spins or orbitals brings, so the crystal may be unstable against one.", "The hull is built from a list of measured and predicted phases of these elements, in the same method. Most of those were relaxed by a learned potential and then loosely by DFT, which in a few left the potential's cell as it was.", "In our tests the cohesive energies of 22 transition metals missed by 0.4 eV per atom on average, and a compound carries its elements' errors in proportion.", "The states at the Fermi level are averaged over about 0.1 eV.", "A label such as V1 counts that element's sites, in the structure's order.", "The formation energy is relative to bcc V, bcc Mo and black As (not its usual form).", "Our list of phases has no other structure of this formula, so none was compared."], "structure": {"cell": {"a": 4.314, "b": 6.122, "c": 12.928}, "sites": [["V", "4g", 0, 0.2403, 0], ["V", "8l", 0, 0.2521, 0.3315], ["Mo", "2b", 0, 0.5, 0.5], ["Mo", "4i", 0, 0, 0.1688], ["Mo", "4j", 0.5, 0, 0.339], ["As", "2c", 0.5, 0.5, 0]], "relaxed_in": "r²SCAN", "before_relaxation": {"source": "a calculated one from the Alexandria database", "space_group": "Immm", "cell": {"a": 4.338, "b": 6.16, "c": 12.999}, "sites": [["V", "4g", 0, 0.2399, 0], ["V", "8l", 0, 0.2525, 0.3314], ["Mo", "2b", 0, 0.5, 0.5], ["Mo", "4i", 0, 0, 0.1687], ["Mo", "4j", 0.5, 0, 0.3382], ["As", "2c", 0.5, 0.5, 0]]}}, "values": {"formation_energy_eV_per_atom": -0.175, "energy_above_hull_meV_per_atom": 90, "cohesive_energy_eV_per_atom": 5.1, "band_gap_eV": 0.0, "states_at_fermi_level_per_eV_per_atom": 0.59, "unenhanced_sommerfeld_coefficient_mJ_per_K2_per_mol_of_atoms": 1.4, "density_g_per_cm3": 8.37, "volume_Å3_per_atom": 14.22, "magnetic_order": "none", "dimensions_of_bonding": 3, "is_polar": false, "nearest_neighbours_Å": {"V–Mo": 2.61, "V–As": 2.67}, "neighbours": {"V1": "6 Mo (2 at 2.61, 2 at 2.62 and 2 at 2.63 Å), 2 As at 2.68 Å and 6 V (1 at 2.94, 4 at 3.07 and 1 at 3.18 Å)", "V2": "7 Mo at 2.61 to 2.68 Å, 1 As at 2.67 Å and 6 V at 3.02 to 3.09 Å", "Mo1": "8 V (4 at 2.61 and 4 at 2.65 Å), 2 As at 3.06 Å and 4 Mo at 3.07 Å", "Mo2": "8 V (2 at 2.61, 2 at 2.63 and 4 at 2.64 Å) and 6 Mo (2 at 3.06, 2 at 3.07 and 2 at 3.08 Å)", "Mo3": "8 V (2 at 2.62, 4 at 2.65 and 2 at 2.68 Å), 2 As at 3.00 Å and 4 Mo (2 at 3.06 and 2 at 3.08 Å)", "As": "8 V (4 at 2.67 and 4 at 2.68 Å) and 6 Mo (4 at 3.00 and 2 at 3.06 Å)"}, "lowest_mixture_of_other_formulas": [{"formula": "V2Mo3", "space_group": "R-3m", "share_of_atoms": 0.417, "formation_energy_eV_per_atom": -0.137, "structure_is_from": "Alexandria"}, {"formula": "V3As", "space_group": "Pm-3n", "share_of_atoms": 0.333, "formation_energy_eV_per_atom": -0.527, "structure_is_from": "the Materials Project"}, {"formula": "VMo2", "space_group": "I4/mmm", "share_of_atoms": 0.25, "formation_energy_eV_per_atom": -0.131, "structure_is_from": "Alexandria"}], "energy_above_that_mixture_meV_per_atom": 90}, "notes_on_the_results": {"notes": ["No lower state came from starting with parallel or opposed spins."]}, "run_times": {"relaxation_and_ground_state": ["The learned potential PET-OMat, first guess at the structure, which DFT may not use (12 atoms): 9 s on 4 vCPUs (AMD EPYC).", "r²SCAN single point, 8 runs (12 atoms): from 15 s (192 k-points, light settings) to 60 s (192 k-points, spin-polarised, light settings) on 4 vCPUs (Intel Xeon), summing to 5.0 min.", "r²SCAN single point, 3 runs: from 8 s (12 atoms, 192 k-points, spin-polarised, light settings) to 16 s (24 atoms, 96 k-points, spin-polarised, light settings) on 16 vCPUs (AMD EPYC), summing to 36 s.", "r²SCAN relaxation (12 atoms, 240 k-points, 5 steps): 12 s on 16 vCPUs (Intel Xeon).", "r²SCAN single point with band energies (12 atoms, 243 k-points, bands at 220 k-points): 11 s on 16 vCPUs (AMD EPYC).", "Together these used 37 vCPU-minutes."]}}